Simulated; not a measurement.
{"material": "amorphous In₃₇Sn₃₄Zn₂₉ oxide", "nominal_atomic_percent": {"In": 14.65, "O": 60.4, "Sn": 13.47, "Zn": 11.49}, "how_its_cells_were_made": "The learned potential PET-MAD-S 1.6 cooled 6 melts of about 96 atoms (starting temperature 3600 to 4000 K) at 79 to 240 K/ps, with its pressure corrected to DFT's, to 45% of their starting temperature, and then to 300 K in a few ps. VASP, in r²SCAN+rVV10 without spin, then relaxed each glass's atoms and volume at 0 K. Springs kept the hot anions from pairing. So fast a quench leaves more disorder than a real glass has, and the composition may really crystallise or unmix.", "cells": 6, "density": {"method": "The volume that VASP's r²SCAN+rVV10 gave after the learned potential's quench.", "known_error": "It was 4% from the measured density (root mean square) in 45 oxide glasses and dense films.", "g_per_cm3": 6.51}, "thermal_conductivity": {"method": "Calculated by the harmonic theory of Allen and Feldman, in r²SCAN+rVV10 without spin, by our plane-wave PAW DFT code. That relaxed each cell's atoms again at its volume, to 0.003 eV/Å, and found its force constants by perturbation theory, at 500 eV and Γ. They were interpolated to 4×4×4 wavevectors, with the long-ranged forces of the Born charges. A mode's diffusivity sums its couplings to the others by the heat flux, and we gave that sum's delta function a Gaussian's standard deviation of 1 to 1.1 meV, which is four spacings of the lower half of the modes. The modes have Bose–Einstein statistics, and the structure is frozen at every temperature. Anharmonicity, the long free paths of sound waves, any electrons' heat and a film's interfaces are left out.", "known_error": "It usually reads low, and it failed its check on films. For about 55 bulk oxide glasses at room temperature, it gave a median 0.8 of the measured value, and 0.65 to 1.1 for eight in ten. About a quarter of those were measured as diffusivities, which we multiplied by our own heat capacities. For 19 oxide and nitride films the median was 0.8 too, but that range was 0.5 to 1.6, and it predicted the changes between one laboratory's films no better than assuming none. In–Zn and In–Ga–Zn oxides read 0.45 to 0.75, and no oxide of Hf or Zr could be checked. Other temperatures are nearly unchecked, and the cold values can be much lower still, as Si₃N₄'s was at 100 K.", "numerical_tests": "In tests on three to fourteen oxide cells each, other k-points, a higher cutoff or HSE06 moved the value at 300 K by under 2%. Twice the atoms moved Al₂O₃'s by 2%, and SiO₂'s by −1 ± 8%. VASP's force constants, with our own sum, agreed within 3% in two cells.", "cautions": ["Some of these results are doubtful; see the notes after them."], "at_300_k_w_per_m_k": 0.793, "its_standard_error_over_the_cells": 0.008, "by_cell_at_300_k_w_per_m_k": {"1": 0.825, "2": 0.777, "3": 0.774, "4": 0.792, "5": 0.785, "6": 0.806}, "thermal_diffusivity_at_300_k_mm2_per_s": 0.312, "by_temperature_w_per_m_k": {"100 K": 0.444, "150 K": 0.583, "200 K": 0.68, "250 K": 0.747, "300 K": 0.793, "400 K": 0.849, "500 K": 0.879, "600 K": 0.897}, "notes_on_the_results": {"cautions": ["In cell 5, the Bragg reflections are near or over our limit for a glass, so there may be some crystalline order."]}}, "minimum_thermal_conductivity": {"method": "Cahill and Pohl's formula, for comparison, with the speeds of sound from Voigt's averages of VASP's r²SCAN+rVV10 elastic constants. For those a learned potential proposed how the ions follow a strain.", "known_error": "For about 75 oxides and nitrides, the value at 300 K was a median 1.0 times the measured one, and 0.7 to 1.6 for eight in ten. Such cells' Young's moduli average about a fifth under the measured ones, so the speeds are probably a tenth low.", "longitudinal_and_transverse_speeds_km_per_s": [5.04, 2.57], "at_300_k_w_per_m_k": 0.93, "at_high_temperature_w_per_m_k": 1.0}, "thermodynamics": {"method": "Our harmonic sums over the same r²SCAN+rVV10 modes of our DFT code, at constant volume.", "known_error": "They weren't checked against measurements. They leave out anharmonicity, expansion, the glass transition and the configurational entropy.", "heat_capacity_j_per_g_k": {"100 K": 0.175, "150 K": 0.254, "200 K": 0.314, "250 K": 0.359, "300 K": 0.39, "400 K": 0.43, "500 K": 0.452, "600 K": 0.465}, "vibrational_entropy_at_300_k_j_per_k_and_mole_of_atoms": 21.7, "zero_point_energy_mev_per_atom": 62.7}, "vibrations": {"method": "Our sums over the same harmonic r²SCAN+rVV10 modes and Allen–Feldman diffusivities of our DFT code, with the cells pooled. A participation ratio is 1 where all atoms share a mode's energy equally.", "known_error": "They weren't checked against measurements. In four cells of various glasses, VASP's wavenumbers agreed within about 5 cm⁻¹ (root mean square). So small a cell describes the lowest band poorly, and overstates a localised mode's participation ratio.", "columns": ["per cent of the modes", "their mean diffusivity in mm²/s", "per cent of the conductivity at 300 K", "their mean participation ratio at Γ", "per cent of the infrared intensity at Γ, by the Born charges of every cell"], "by_wavenumber_per_cm": {"0 to 50": [1.8, 0.881, 6.4, 0.19, 0.2], "50 to 100": [9.3, 0.456, 17.2, 0.27, 1.3], "100 to 150": [11.8, 0.394, 18.5, 0.32, 2.6], "150 to 200": [10.0, 0.37, 14.3, 0.37, 4.6], "200 to 250": [9.1, 0.293, 10.0, 0.38, 5.1], "250 to 300": [7.5, 0.215, 5.7, 0.37, 8.6], "300 to 350": [5.8, 0.199, 3.9, 0.28, 10.0], "350 to 400": [6.0, 0.216, 4.1, 0.24, 14.1], "400 to 450": [6.4, 0.252, 4.8, 0.26, 14.3], "450 to 500": [6.6, 0.257, 4.6, 0.26, 12.9], "500 to 550": [6.5, 0.252, 4.1, 0.27, 9.8], "550 to 600": [6.1, 0.223, 3.1, 0.23, 6.3], "600 to 650": [5.3, 0.188, 2.1, 0.18, 4.5], "650 to 700": [4.5, 0.127, 1.0, 0.13, 3.4], "700 to 750": [2.7, 0.068, 0.3, 0.07, 1.8], "750 to 800": [0.6, 0.014, 0.0, 0.03, 0.5]}}, "dielectric_response": {"method": "Perturbation theory in r²SCAN+rVV10 by our DFT code, on a shifted 2×2×2 mesh, with the ions' part from the harmonic modes at Γ. One soft mode can dominate that part in a cell, so these are medians over every cell.", "known_error": "These weren't themselves checked against measurements. In 356 oxide cells both constants were a median 2% above those of a method in VASP, whose static constant erred by about 25% against measured oxides. That one was 1.6 to 1.8 times too high for five of nine films with much La or Zr, and only 0.4 to 0.6 of the four highest measured constants, those of Nb₂O₅, SrTa₂O₆, LaLuO₃ and a bismuth borate.", "electronic_dielectric_constant": 4.37, "static_dielectric_constant": 15.2, "mean_born_charges_e": {"In": 3.29, "O": -2.1, "Sn": 3.99, "Zn": 2.19}}, "notes_on_the_results": {"remarks": ["1 of the 6 melts showed Bragg peaks at first, and ended amorphous only when cooled again, faster."]}, "run_times": ["r²SCAN+rVV10 relaxation, perturbation theory with a field and Allen–Feldman sums in our DFT code, 6 runs (96 atoms): 550 to 791 s each on 16 vCPUs (AMD EPYC, Intel Xeon)."]}